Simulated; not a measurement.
{"formula": "LiPbClF2", "space_group": "Cmcm", "property": "Bader charges", "method": {"name": "r²SCAN, with Bader's analysis of the density", "program": "our DFT code", "known_error": "In our tests on over 100 crystals, our DFT code's and VASP's mean charges of an element differed by 0.01 e in the median, and by about 0.3 e at most, in perchlorates, where our DFT code's match a calculation with all the electrons."}, "notes": ["A Bader charge is not an oxidation state: in a salt it's usually smaller, and in an alloy it also counts how the atoms share the space.", "Our own script averages the atoms' charges, and gives any maximum of the density on a bond between two like atoms of a non-metal or metalloid to those atoms.", "The values leave out spin–orbit coupling.", "The remaining notes are on the crystal's structure and ground state.", "Without spin–orbit coupling, the gap in r²SCAN of a halide of Tl or Pb is typically about 10% too narrow.", "With spin–orbit coupling a gap in r²SCAN is usually too narrow, so it needn't be nearer the real one than the gap without."], "structure": {"cell": {"a": 5.54, "b": 11.818, "c": 5.396}, "sites": [["Li", "4c", 0, 0.0196, 0.25], ["Pb", "4c", 0, 0.3741, 0.25], ["Cl", "4c", 0, 0.7584, 0.25], ["F", "8e", 0.2416, 0, 0]], "relaxed_in": "r²SCAN", "starting_structure": "a calculated one from the Open Quantum Materials Database"}, "values": {"mean_charges_e": {"Li": 0.92, "Pb": 1.52, "Cl": -0.75, "F": -0.84}, "mean_basin_volumes_Å3": {"Li": 3.3, "Pb": 22.0, "Cl": 32.1, "F": 15.1}}, "ground_state": {"method": "r²SCAN", "program": "our DFT code", "energy_above_hull_meV_per_atom": 63, "magnetic_order": "none"}, "run_times": {"this_property": ["Our DFT code, r²SCAN single point with Bader charges (10 atoms, 240 k-points): 24 s on 4 vCPUs (Intel Xeon)."]}}